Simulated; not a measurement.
{"formula": "CoAsP", "space_group": "P2_1/c", "property": "refractive index and optical absorption", "method": {"name": "r²SCAN by independent particles, moved to HSE06's gap, without excitons, local fields, phonons or spin–orbit coupling", "program": "dft", "known_error": "In our tests on 54 crystals with direct gaps over 1.2 eV, it missed the refractive index measured below the gap by 3% on average, while Abbe numbers were about a quarter too high, and absorption near the edge was often only half the measured."}, "notes": ["The onsets share the error of HSE06's gap. In our tests on eight compounds of Cr, Fe, Co or Ni without moments, HSE06's gap was always wider than the measured one, by 0.5 to 2.3 eV, about as much as it lay above plain r²SCAN's.", "Coordinates of k are in the reciprocal axes of the conventional cell."], "caution": "Some of these results are doubtful; see the notes after them.", "structure": {"cell": {"a": 5.714, "b": 5.678, "c": 5.745, "beta": 114.64}, "sites": [["Co", "4e", 0.2168, 0.0095, 0.2097], ["As", "4e", 0.3431, 0.6274, 0.1382], ["P", "4e", 0.154, 0.1338, 0.8264]], "relaxed_in": "r²SCAN", "starting_structure": "a calculated one from the Alexandria database"}, "values": {"refractive_index_at_long_wavelengths": 4.72, "electronic_permittivity": 22.3, "refractive_index_at_589_nm": 4.96, "refractive_index_at_589_nm_by_polarisation": {"nearly perpendicular to the bc plane": 4.91, "along b": 4.86, "at 9° from c": 5.16}, "birefringence_at_long_wavelengths": 0.182, "birefringence_at_589_nm": 0.307, "abbe_number": null, "onset_of_direct_absorption_at_1_per_μm_eV": 1.11, "onset_above_band_gap_eV": 0.39, "onset_of_direct_absorption_at_10_per_μm_eV": 1.29, "direct_absorption_at_589_nm_per_μm": 34, "efficiency_of_an_ideal_solar_cell_0.5_μm_thick_by_direct_absorption_percent": 18.0}, "ground_state": {"method": "r²SCAN", "program": "dft", "energy_above_hull_meV_per_atom": 0, "magnetic_order": "none"}, "notes_on_the_results": {"notes": ["Every transition is moved up by 0.15 eV, which makes the least direct gap 0.82 eV, as in HSE06. The band gap in HSE06 is 0.72 eV, and without phonons nothing is absorbed between the two.", "The transition across r²SCAN's least direct gap, at the zone-boundary point k = (0.5, 0, 0), is forbidden or nearly so: its Kane energy 2|p|²/m is under 0.01 eV. The first transition at that point whose mean Kane energy is 1 eV or more lies 1.12 eV higher.", "The polarisations' onsets lie close together: their spread, from where one reaches 1 per μm to where all do, is 0.07 eV.", "Up to 8 eV, the mean ε₂, smoothed by 0.1 eV, has a peak of 34 at 3.4 eV.", "Light of 589 nm lies above the direct gap, so the index there is the real part of a complex one, which we haven't tested and which can change fast with the wavelength. The mean index rises by 0.0979 from 656 to 486 nm, for an Abbe number of 40.5, which doesn't count, since the crystal absorbs at or near those wavelengths.", "Sunlight (AM1.5G) offers 59.7 mA/cm² above the band gap of 0.72 eV, of which a film 500 nm thick on a mirror, with no reflection at its front, absorbs 45.2 by direct transitions. With only the radiative loss of a perfect absorber with that gap, a film's efficiency would be 18.0%.", "If this gap lies between the filled and the empty d levels of Co, HSE06 may overstate it, since in pyrite it sets such levels over 1 eV farther apart than GW does (Zhang and Jiang, 2021, Front. Chem. 9, 747972). The onsets would then be too high, and the index too low.", "The remaining notes are on the crystal's structure and ground state.", "At its size, the gap in r²SCAN is typically 20 to 40% too narrow, by our tests, and can be under half the real one."]}, "run_times": {"this_property": ["HSE06 single point with band energies (12 atoms, 96 k-points, bands at 11 k-points): 36 s on 16 vCPUs (AMD EPYC).", "r²SCAN single point with independent-particle optics (12 atoms, 180 k-points, 131 bands, k·p interpolation between the k-points): 1.8 min on 4 vCPUs (AMD EPYC).", "r²SCAN single point with independent-particle optics (12 atoms, 180 k-points, 1 k-point for the optics, 36 empty bands): 30 s on 4 vCPUs (AMD EPYC).", "Together these used 19 vCPU-minutes."]}}